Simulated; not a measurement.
{"formula": "Si", "space_group": "Fd-3m", "property": "the optical frequencies, with the atoms that move in each", "method": {"name": "lattice dynamics at Γ, starting from the crystal as relaxed in r²SCAN+D4", "program": "our DFT code", "run_in": "r²SCAN+D4", "as_run": ["Our DFT code calculated the vibrations at Γ from displacements in r²SCAN+D4, for the relaxed crystal."], "in_general": "The harmonic frequencies at the zone centre of the primitive cell are calculated in the ground state's own method and magnetic order, for a metal or an insulator. They leave out the longitudinal shift, anharmonicity and the rest of the zone, so they can't show that a crystal is stable. Against 15 or more crystals' measurements, r²SCAN's and HSE06's highest frequency was typically 2 or 3% off, more if soft. Our DFT code gives the force constants, or VASP the forces on displaced atoms, from which our own scripts take them. The scripts impose the crystal's symmetry and the acoustic sum rule, and find the modes."}, "notes": ["Our DFT code calculated the vibrations at Γ from displacements in r²SCAN+D4, for the relaxed crystal."], "values": {"lowest_optical_vibration_at_Γ_in_cm⁻¹": 523, "highest_vibration_at_Γ_without_the_longitudinal_shift_in_cm⁻¹": 523}, "structure": {"origin_choice": 2, "cell": {"a": 5.429}, "sites": [["Si", "8a", 0.125, 0.125, 0.125]], "relaxed_in": "r²SCAN+D4", "starting_structure": "a measured one from the Crystallography Open Database"}, "notes_on_the_results": {"notes": ["Optical vibrations at Γ in cm⁻¹: 523 (×3).", "The root mean square of all the frequencies at Γ, with the three acoustic ones as zero, is 370 cm⁻¹."]}, "run_times": {"this_calculation": ["Our DFT code, r²SCAN+D4 finite-difference Γ-point phonons with their ground state (2 atoms, 7×7×7 k-mesh): 5 s on 4 vCPUs (Intel Xeon)."]}}